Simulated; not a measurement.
{"formula": "SrSc2O4", "space_group": "Cmcm", "property": "orbital make-up of the electronic states", "method": {"name": "r²SCAN, with Löwdin's projections of the states", "program": "our DFT code", "known_error": "In our tests on 61 crystals, our DFT code and VASP agreed within 0.05 eV on a centre and 1 point on a share nine times in ten, but another choice of orbitals often changes a share by 10 to 60% of itself, and typically moves a centre by 0.1 eV, or by 0.3 for an early metal's d and 0.7 for a metal's p."}, "notes": ["Our DFT code projects the states on free atoms' orbitals, made orthogonal by Löwdin's method, and our own script averages over energy, so counts and shares are approximate.", "A shell's centre is the mean energy of the middle 80% of its filled states, over all its element's atoms, and its marks are the means around their 10% and 90% points. Its count includes its share of the bonds, so a formally empty shell has one too.", "What a shell has below the lowest energy that is counted, as in the 2s bands of N, O and F, is left out, so its count can be short.", "Energies are from the valence-band top, and states are counted down to −12 eV. A shell may have gaps between its marks, so its centre is a mean and needn't be a level. Weight in a distant band can pull a mark far out, and the centre too.", "The shares of the highest filled and the lowest empty state are means over any states that are degenerate with them. Those within 0.3 eV can differ, since a flatter band nearby can outweigh that state.", "The rest of the states lies in shells that aren't named, such as most elements' outer s, or in no orbital, as between the atoms. Most metals' empty p shells aren't projected on, so their neighbours' counts and shares take in part of that weight.", "The empty d shell of Sr is projected on for the shares, and not for the counts.", "The d shells of Sr and Sc are wide enough to take in part of the neighbours' states, so their weight in the filled states can be too high.", "The remaining notes are on the crystal's structure and ground state.", "The gap in r²SCAN is typically 20 to 30% too narrow, by our tests."], "caution": "The crystal's structure or ground state is in some doubt; see the notes after the results.", "values": {"filled_shells": {"Sc 3d": {"electrons_per_atom": 1.2, "centre_eV": -2.19, "lower_mark_eV": -3.2, "upper_mark_eV": -1.0}, "O 2p": {"electrons_per_atom": 5.1, "centre_eV": -1.69, "lower_mark_eV": -3.0, "upper_mark_eV": -0.5}}, "shares_within_0.3_eV_of_the_valence_band_top_percent": {"O 2p": 94, "Sc 3d": 3, "Sr 4d": 2, "the rest": 2}, "shares_within_0.3_eV_of_the_conduction_band_bottom_percent": {"Sc 3d": 77, "Sr 4d": 15, "O 2p": 5, "the rest": 3}, "shares_of_the_highest_filled_state_percent": {"O 2p": 96, "Sr 4d": 1, "Sc 3d": 1, "the rest": 2}, "shares_of_the_lowest_empty_state_percent": {"Sc 3d": 76, "Sr 4d": 18, "O 2p": 3, "the rest": 3}}, "structure": {"cell": {"a": 3.179, "b": 10.447, "c": 10.6}, "sites": [["Sr", "4c", 0, 0.1115, 0.25], ["Sc", "8f", 0, 0.3649, 0.0706], ["O", "4a", 0, 0, 0], ["O", "4c", 0, 0.4355, 0.25], ["O", "8f", 0, 0.2629, 0.6045]], "relaxed_in": "r²SCAN", "starting_structure": "a calculated one from the Materials Project"}, "ground_state": {"method": "r²SCAN", "program": "our DFT code", "energy_above_hull_meV_per_atom": 32, "magnetic_order": "none"}, "notes_on_the_results": {"notes": ["The remaining notes are on the crystal's structure and ground state.", "The crystal lies 32 meV per atom above another structure of this formula, one from the Materials Project in space group Pnma."]}, "run_times": {"this_property": ["Our DFT code, r²SCAN single point with density of states, 2 runs (14 atoms, 192 k-points, 1,944-point k-mesh for the density of states): 24 to 28 s each on 16 vCPUs (AMD EPYC).", "Of these, the runs added for the analysis of the shells (methods run: r²SCAN) used 6.4 vCPU-minutes.", "Of these, the runs added for the analysis of the band edges (methods run: r²SCAN) used 7.5 vCPU-minutes.", "A calculation may also rest on runs that weren't added for it."]}}